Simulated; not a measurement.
{"material": "amorphous SiO₂/largely crystalline HfO₂ with an oxide layer of 75% Pa and 25% V", "family": "dipole layers between amorphous silica and largely crystalline hafnia", "design": {"dopant": "V", "codopant": "Pa", "share": 75}, "added_cations_1e14_per_cm2": {"Pa": 5.44, "V": 1.81}, "method": "Learned potentials made this structure. NEP89 quenched the two films, and PET-MAD relaxed them, and then, with every mass set to 25 u, melted the middle of the stack at 5000 K, held it at 3200 K for 4.5 ps, cooled it to 1400 K in 9 ps and then to 100 K, and relaxed it. r²SCAN at 500 eV (PAW, Γ point, dipole correction) then relaxed it for up to 12 steps, towards 0.12 eV/Å. Atoms tagged 0 stayed where the potentials put them, and those tagged 2 moved as one body. The undoped stacks' and crystalline oxides' values were calculated beforehand in the DFT code, with the same PAW files. A threshold shift is the vacuum step of a blank, which is the same stack with a layer of HfO₂, less this stack's.", "check_against_measurements": "This method missed its check: for six elements, differences between mean shifts were 0.32 V off, where 0.25 was allowed and predicting no change gives 0.44. That supports a large change's direction, and not its size. The other quantities are unchecked. No measured shift was compared for Pa. No measured shift was compared for V.", "limits": "There is no silicon channel, gate metal or fixed charge, and the layer was put at the interface by hand. The potentials have no explicit long-range electrostatics. PET-MAD's energies favour large dipoles more than r²SCAN's do, so it probably exaggerates differences between layers. The slab's free faces can set its gap. The melt's height is fixed by an assumed volume for each oxide, which the added thickness mostly repeats.", "note": "This is one small glass. Its step scatters from glass to glass by 0.6 to 1.2 V, depending on the layer, so only the mean of many is a prediction. A state's shares are as the DFT code divides it among the atoms, and another division would give other shares.", "zero_of_the_shifts": "The blank only adds HfO₂ to HfO₂, which should shift nothing, yet its vacuum step lies 0.26 ± 0.05 V from that of the stack with no layer, for an unknown cause. So the zero of these shifts is unsure by about that much, and those from the blank were mostly more negative than the measured ones.", "threshold_shift_of_all_cells_V": {"mean": -0.267, "standard_error": 0.06, "cells": 127, "mean_from_the_stack_with_no_layer": -0.001}, "r2SCAN": {"vacuum_step_hafnia_less_silica_eV": -1.555, "slab_gap_eV": 2.148, "highest_filled_state_shares": {"Si": 0.01, "O": 0.66, "Hf": 0.01, "Pa": 0.32, "V": 0.0}, "lowest_empty_state_shares": {"Si": 0.0, "O": 0.14, "Hf": 0.01, "Pa": 0.78, "V": 0.07}, "threshold_shift_V": 0.934, "largest_force_left_eV_per_angstrom": 0.743, "dopants": {"Pa": {"effective_coordination_number": 5.06, "oxygen_bond_angstrom": 2.15, "share_of_its_oxygens_on_Si": 0.19, "share_of_its_oxygens_on_Hf": 0.62}, "V": {"effective_coordination_number": 3.64, "oxygen_bond_angstrom": 1.694, "share_of_its_oxygens_on_Si": 0.38, "share_of_its_oxygens_on_Hf": 0.5}}, "Si_O_Si_bridges": 42, "oxygens_on_one_Si": 12, "O_O_bonds": 0}, "structure_from_the_learned_potentials": {"cell_angstrom": [10.5, 10.5, 30.0], "elements": "Si O O Si Si O O O O Si O O O Si O Si O Si O O O O Si O Si Si Si Si O O Si O O O Si Si Si Si O O O O Si O O O Si O O O O O O O O Si O O O O O O O O O Si O Si O Si O Si O O O Hf O O Hf O Hf Hf Hf O O Hf Hf O Hf O O O Hf O Hf O O O O O Hf Hf O O Hf O Hf O O O O O O Hf Hf O O Hf O O O O O Hf O Hf O O O Hf O Hf O O O Hf Hf O O Hf O O O O O O O O O Pa Pa O O O O V Pa O O Pa Pa O O O O O Pa O O V O O", "tags": "0111101011101010110111000111001100110100100001010011111111011110001000012122112121212112222112111121222122111121111221221211222222122112121121211111111111111111111111111111", "positions_angstrom": [[6.169, 8.598, 8.452], [0.006, 10.376, 14.894], [10.141, 3.224, 9.55], [8.691, 10.044, 10.934], [7.373, 5.432, 11.234], [3.147, 6.063, 6.693], [3.259, 5.692, 10.907], [7.966, 6.501, 5.95], [5.441, 8.172, 9.859], [0.32, 3.281, 13.669], [4.584, 1.976, 13.838], [3.481, 0.656, 8.113], [5.877, 4.897, 10.784], [1.668, 5.991, 7.384], [7.004, 3.244, 15.948], [1.436, 3.488, 6.084], [1.13, 8.038, 15.37], [2.742, 9.548, 11.656], [7.749, 8.847, 8.644], [4.356, 9.426, 11.848], [5.002, 1.266, 10.128], [2.163, 8.138, 10.955], [9.06, 3.06, 6.43], [9.16, 4.525, 7.074], [2.323, 1.757, 8.301], [10.215, 4.238, 10.813], [4.431, 4.781, 11.565], [1.958, 6.556, 10.456], [2.502, 4.258, 5.071], [5.231, 5.897, 5.293], [8.617, 7.706, 9.428], [8.632, 4.488, 11.011], [0.892, 1.212, 8.822], [1.892, 6.64, 8.863], [5.76, 8.781, 11.344], [10.416, 2.029, 17.965], [6.396, 6.218, 6.437], [5.981, 6.323, 13.479], [6.425, 4.864, 7.374], [9.197, 1.808, 7.463], [7.267, 5.579, 12.848], [5.918, 7.503, 7.293], [6.14, 3.351, 6.797], [2.119, 2.193, 6.748], [5.834, 2.175, 7.867], [2.876, 2.728, 9.472], [3.899, 4.96, 5.721], [1.416, 5.433, 16.684], [10.445, 3.09, 5.49], [4.702, 3.563, 6.048], [4.678, 5.428, 13.054], [2.673, 0.643, 11.141], [0.599, 5.642, 10.766], [9.48, 7.24, 12.938], [7.078, 9.716, 11.172], [3.622, 1.936, 10.711], [3.959, 3.219, 11.658], [8.94, 0.789, 9.902], [7.493, 2.953, 5.915], [7.984, 8.801, 15.364], [7.689, 6.791, 10.399], [9.5, 8.702, 10.352], [1.865, 9.586, 13.021], [9.209, 6.753, 8.281], [0.376, 6.528, 6.463], [5.028, 0.92, 8.532], [9.305, 10.323, 12.375], [9.854, 1.72, 8.946], [5.696, 10.062, 8.031], [9.309, 6.097, 6.833], [1.32, 4.409, 7.444], [2.316, 0.981, 17.194], [7.364, 10.124, 23.111], [6.354, 0.495, 16.51], [2.11, 2.388, 24.877], [5.614, 3.76, 23.401], [9.345, 9.02, 17.655], [9.161, 8.726, 21.254], [3.866, 6.343, 24.504], [2.123, 8.695, 21.292], [2.114, 3.758, 23.404], [7.359, 2.235, 20.723], [9.113, 9.01, 23.404], [5.651, 3.486, 21.262], [5.617, 5.198, 24.928], [7.218, 7.369, 20.85], [0.442, 7.224, 20.768], [7.363, 7.598, 22.92], [0.366, 6.345, 24.504], [0.361, 7.597, 22.92], [9.114, 7.639, 24.877], [5.469, 1.029, 20.529], [2.156, 9.911, 19.626], [5.616, 10.448, 24.927], [0.632, 7.896, 17.362], [4.018, 9.148, 19.468], [9.01, 6.23, 20.746], [5.286, 2.345, 18.286], [2.111, 7.638, 24.879], [9.109, 3.563, 21.213], [2.113, 9.009, 23.405], [7.366, 6.345, 24.503], [3.859, 7.597, 22.921], [7.448, 8.6, 19.242], [0.364, 1.095, 24.502], [0.364, 10.122, 23.114], [2.483, 5.581, 18.501], [4.497, 5.474, 18.004], [2.054, 0.958, 20.871], [1.249, 2.172, 17.054], [0.36, 2.346, 22.918], [0.02, 4.735, 14.384], [2.372, 6.291, 20.451], [9.043, 4.806, 19.277], [9.098, 9.916, 19.614], [9.114, 10.448, 24.927], [3.858, 2.346, 22.918], [2.097, 9.692, 14.987], [0.366, 4.874, 23.114], [2.115, 10.447, 24.928], [1.948, 3.5, 21.343], [5.611, 2.39, 24.873], [0.467, 8.745, 19.427], [4.064, 7.588, 20.824], [2.117, 5.197, 24.929], [3.864, 1.096, 24.502], [9.111, 2.39, 24.873], [3.864, 4.873, 23.114], [5.612, 7.639, 24.876], [9.114, 3.76, 23.402], [3.117, 0.979, 15.782], [7.365, 1.096, 24.5], [3.863, 10.122, 23.114], [9.586, 2.373, 14.172], [0.253, 6.187, 18.887], [5.614, 9.01, 23.403], [7.8, 7.776, 17.303], [7.36, 2.349, 22.917], [5.715, 8.732, 21.377], [0.316, 2.164, 20.882], [9.115, 5.198, 24.927], [7.572, 0.752, 19.139], [7.365, 4.875, 23.112], [3.222, 0.918, 18.515], [0.323, 3.425, 12.071], [6.934, 0.338, 13.974], [9.505, 4.254, 17.03], [3.924, 8.975, 14.881], [7.666, 5.97, 18.187], [8.068, 1.391, 15.301], [9.822, 8.783, 13.852], [9.136, 1.625, 17.126], [4.141, 3.674, 15.843], [7.472, 3.547, 19.174], [2.444, 7.528, 18.012], [3.467, 2.553, 14.804], [5.641, 0.124, 18.543], [2.918, 3.636, 18.979], [9.551, 6.797, 16.299], [3.798, 2.606, 20.487], [5.93, 9.143, 15.001], [9.124, 0.99, 21.028], [5.575, 6.347, 20.492], [6.011, 7.792, 12.652], [0.247, 0.789, 19.036], [5.948, 8.565, 17.119], [5.916, 4.181, 17.382], [10.449, 3.224, 19.086], [1.695, 9.958, 17.179], [10.355, 5.257, 16.041], [6.071, 6.755, 15.01], [1.834, 2.836, 14.086]]}, "structure_after_r2SCAN": {"cell_angstrom": [10.5, 10.5, 30.0], "elements": "Si O O Si Si O O O O Si O O O Si O Si O Si O O O O Si O Si Si Si Si O O Si O O O Si Si Si Si O O O O Si O O O Si O O O O O O O O Si O O O O O O O O O Si O Si O Si O Si O O O Hf O O Hf O Hf Hf Hf O O Hf Hf O Hf O O O Hf O Hf O O O O O Hf Hf O O Hf O Hf O O O O O O Hf Hf O O Hf O O O O O Hf O Hf O O O Hf O Hf O O O Hf Hf O O Hf O O O O O O O O O Pa Pa O O O O V Pa O O Pa Pa O O O O O Pa O O V O O", "tags": "0111101011101010110111000111001100110100100001010011111111011110001000012122112121212112222112111121222122111121111221221211222222122112121121211111111111111111111111111111", "positions_angstrom": [[6.169, 8.598, 8.452], [0.481, 10.532, 14.97], [10.168, 3.169, 9.7], [8.797, 10.043, 10.905], [7.437, 5.431, 11.3], [3.147, 6.063, 6.693], [3.347, 5.65, 10.846], [7.966, 6.501, 5.95], [5.512, 8.182, 9.888], [0.466, 3.371, 13.909], [4.846, 2.379, 14.23], [3.481, 0.656, 8.113], [5.957, 4.851, 10.832], [1.668, 5.991, 7.384], [7.108, 3.438, 16.498], [1.436, 3.488, 6.084], [1.38, 8.057, 15.533], [2.844, 9.523, 11.662], [7.749, 8.847, 8.644], [4.459, 9.508, 11.805], [5.006, 1.262, 10.126], [2.277, 8.112, 10.949], [9.06, 3.06, 6.43], [9.16, 4.525, 7.074], [2.323, 1.757, 8.301], [10.297, 4.206, 10.955], [4.486, 4.747, 11.571], [2.033, 6.526, 10.454], [2.502, 4.258, 5.071], [5.231, 5.897, 5.293], [8.625, 7.706, 9.428], [8.725, 4.507, 11.167], [0.892, 1.212, 8.822], [1.892, 6.64, 8.863], [5.852, 8.81, 11.36], [10.753, 1.834, 18.252], [6.396, 6.218, 6.437], [5.965, 6.37, 13.468], [6.425, 4.864, 7.374], [9.197, 1.808, 7.463], [7.269, 5.6, 12.91], [5.918, 7.503, 7.293], [6.14, 3.351, 6.797], [2.119, 2.193, 6.748], [5.834, 2.175, 7.867], [2.881, 2.716, 9.488], [3.899, 4.96, 5.721], [1.761, 5.597, 16.997], [10.445, 3.09, 5.49], [4.702, 3.563, 6.048], [4.681, 5.444, 13.048], [2.685, 0.63, 11.181], [0.697, 5.601, 10.831], [9.196, 7.729, 13.071], [7.198, 9.721, 11.262], [3.629, 1.922, 10.725], [4.001, 3.183, 11.697], [8.905, 0.757, 9.819], [7.493, 2.953, 5.915], [8.205, 8.367, 15.696], [7.746, 6.772, 10.434], [9.557, 8.696, 10.3], [2.084, 9.459, 13.092], [9.209, 6.753, 8.281], [0.376, 6.528, 6.463], [5.028, 0.92, 8.532], [9.597, 10.463, 12.226], [9.854, 1.72, 8.946], [5.696, 10.062, 8.031], [9.309, 6.097, 6.833], [1.32, 4.409, 7.444], [2.701, 0.833, 17.4], [7.774, 9.88, 23.427], [6.584, 0.467, 16.75], [2.521, 2.144, 25.192], [6.025, 3.516, 23.717], [9.697, 8.908, 17.943], [9.534, 8.513, 21.579], [4.276, 6.099, 24.82], [2.536, 8.532, 21.565], [2.524, 3.514, 23.719], [7.748, 2.029, 21.031], [9.524, 8.766, 23.72], [6.0, 3.224, 21.582], [6.027, 4.954, 25.243], [7.642, 7.157, 21.125], [0.828, 7.047, 21.084], [7.773, 7.354, 23.236], [0.776, 6.101, 24.82], [0.772, 7.353, 23.235], [9.524, 7.395, 25.193], [5.867, 0.758, 20.857], [2.58, 9.581, 19.774], [6.026, 10.204, 25.242], [0.99, 7.905, 17.478], [4.492, 8.958, 19.79], [9.415, 6.024, 21.159], [5.702, 2.13, 18.75], [2.521, 7.394, 25.195], [9.53, 3.33, 21.556], [2.524, 8.765, 23.721], [7.776, 6.101, 24.819], [4.269, 7.353, 23.236], [7.788, 8.519, 19.583], [0.774, 0.851, 24.817], [0.774, 9.878, 23.429], [2.842, 5.578, 18.817], [4.776, 5.781, 18.076], [2.478, 0.756, 21.004], [1.676, 2.069, 17.498], [0.77, 2.102, 23.233], [0.269, 4.839, 14.664], [2.827, 6.15, 20.78], [9.446, 4.645, 19.658], [9.485, 9.742, 19.954], [9.524, 10.204, 25.243], [4.268, 2.102, 23.234], [2.36, 9.672, 15.027], [0.776, 4.63, 23.43], [2.525, 10.203, 25.244], [2.396, 3.23, 21.604], [6.022, 2.146, 25.188], [0.778, 8.566, 19.744], [4.493, 7.4, 21.157], [2.527, 4.953, 25.245], [4.275, 0.852, 24.818], [9.522, 2.146, 25.189], [4.275, 4.629, 23.43], [6.022, 7.395, 25.191], [9.525, 3.516, 23.717], [3.316, 0.967, 15.91], [7.775, 0.852, 24.816], [4.274, 9.878, 23.43], [9.695, 2.536, 14.485], [0.717, 5.847, 19.381], [6.024, 8.766, 23.719], [8.171, 7.657, 17.668], [7.77, 2.105, 23.233], [6.144, 8.492, 21.711], [0.697, 1.924, 21.172], [9.526, 4.954, 25.243], [7.976, 0.617, 19.428], [7.775, 4.631, 23.427], [3.678, 0.644, 18.666], [0.398, 3.494, 12.302], [7.795, 0.151, 14.455], [9.931, 4.164, 17.342], [4.337, 9.232, 15.045], [8.075, 5.923, 18.724], [8.078, 1.799, 15.704], [9.838, 9.186, 13.97], [9.515, 1.526, 17.314], [4.153, 3.561, 16.486], [7.825, 3.436, 19.594], [2.701, 7.595, 18.488], [3.607, 2.683, 15.179], [6.086, -0.158, 18.83], [3.898, 3.848, 19.424], [9.879, 6.691, 16.731], [4.2, 2.23, 20.906], [6.313, 9.007, 15.28], [9.519, 0.771, 21.376], [5.976, 6.141, 20.734], [6.021, 7.811, 12.646], [0.555, 0.583, 19.304], [6.313, 8.537, 17.476], [5.904, 4.107, 18.198], [10.764, 2.996, 19.408], [1.992, 9.859, 17.348], [10.706, 5.225, 16.359], [6.01, 6.826, 14.993], [1.981, 2.929, 14.378]]}, "run_times": ["melt and quench of 2 cells with the learned potential PET-MAD, 64 runs (172 atoms): 1,989 to 6,439 s each on 4 vCPUs (AMD EPYC, Intel Xeon).", "r²SCAN relaxation, 128 runs (172 atoms): 423 to 2,079 s each on 16 vCPUs (AMD EPYC, Intel Xeon).", "HSE06 single point, 4 runs (172 atoms): 623 to 1,666 s each on 16 vCPUs (AMD EPYC, Intel Xeon)."]}